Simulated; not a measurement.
{"series": "Mg on W's site in different crystals", "what_changes": "the host, in order of its band gap", "about": "These values are gathered from the members' own records, and the series may have further members that aren't given here. A pair of members is compared in the methods that have both. The methods disagree on it if two put it in opposite orders, each by more than any stated margin, and it's otherwise too close to tell if one is within that margin. Signs are counted likewise. A percentage is null where the mean size is within the margin. Agreement between methods doesn't show that they're right.", "quantities": [{"quantity": "the acceptor level, at which it turns negative, in eV above the valence-band top", "methods_and_checks": ["Each member is one guest atom in a supercell at one k-point, corrected for the cell's size, and usually by a larger cell in r²SCAN, which in narrow gaps has four. With VASP its structures were searched for in PBEsol and relaxed in r²SCAN, with rVV10 where that is named. The hybrids HSE06 and DD-RSH-CAM, in our DFT code, start mainly from those and from each other's, and r²SCAN's levels are set against HSE06's band edges, so the three aren't independent. Spin–orbit coupling is left out. Where an element has several sites, members may be on different ones. A value that isn't settled is left out, and the members' own records have further doubts. On 104 measured levels r²SCAN was 14% of the gap off on average, which passed our mark. It missed on 3d metals on a site and in Ge. On 105 measured levels HSE06 was 13% of the gap off on average, which passed our mark. It missed on 3d metals on a site, on interstitials and in Ge. On 98 measured levels DD-RSH-CAM was 16% of the gap off on average, which passed our mark. It missed on 3d metals on a site, on interstitials, in Ge, on single acceptors, on interstitial hydrogen and on 3d metals. The tests of the method as it's run here weren't blind: the calculation, and our rules for which values count, were refined after results on those cases had been seen, though nothing was fitted to them. In earlier blind tests against measurement, all three passed our mark on hydrogen and missed it on single donors, and r²SCAN passed it on 3d metals and missed it on single acceptors. A level in the gap is never negative, so the tally of signs says nothing here."], "members": [{"member": "WSe2 (P6_3/mmc)", "r²SCAN+rVV10": 0.36, "HSE06": 0.27, "DD-RSH-CAM": 0.31}, {"member": "WS2 (P6_3/mmc)", "r²SCAN+rVV10": 0.33, "HSE06": 0.2, "DD-RSH-CAM": 0.26}, {"member": "WO3 (P2_1/c)", "note": "It is (+1/−1) in r²SCAN and HSE06.", "r²SCAN": 1.37, "HSE06": 1.46, "DD-RSH-CAM": 2.09}], "agreement": {"margin": 0.05, "all methods": {"on_each_member's_sign": {"agree": 3, "disagree": 0}, "on_each_pair's_order": {"agree": 2, "disagree": 0, "too_close_to_tell": 1}}, "DD-RSH-CAM against HSE06": {"on_each_member's_sign": {"agree": 3, "disagree": 0}, "on_each_pair's_order": {"agree": 2, "disagree": 0, "too_close_to_tell": 1}, "mean_difference": 0.243, "mean_absolute_difference_as_percent_of_the_mean_size": 37.8, "mean_absolute_difference_in_changes_between_members_as_percent_of_their_mean_size": 46.8}, "r²SCAN+rVV10 against HSE06": {"on_each_member's_sign": {"agree": 2, "disagree": 0}, "on_each_pair's_order": {"agree": 0, "disagree": 0, "too_close_to_tell": 1}, "mean_difference": 0.11, "mean_absolute_difference_as_percent_of_the_mean_size": 46.8, "mean_absolute_difference_in_changes_between_members_as_percent_of_their_mean_size": 57.1}}}, {"quantity": "formation energy from the elements at 0 K, with the Fermi level in mid-gap, in eV", "methods_and_checks": ["The guest comes from its element at 0 K, and any atom that it replaces returns to its own, so no compound limits their chemical potentials. The Fermi level is in the middle of HSE06's gap, and each method has its own lowest charge there. The elements have r²SCAN's structures and magnetic orders in each method, but for weak moments and moves worth under 0.05 eV, and any change that r²SCAN found in a larger supercell is added in each. Unless it's noted otherwise, the r²SCAN and rev-vdW-DF2 values are VASP's, shifted by our DFT code's difference from it on single points in r²SCAN. The HSE06 value comes from the same code and supercells as its levels, with no dispersion forces. The rev-vdW-DF2 value comes from single points in VASP on r²SCAN's structures and spins, at each charge within 0.5 eV of the lowest in r²SCAN. HSE06's and rev-vdW-DF2's formation energies haven't been checked against measurements."], "members": [{"member": "WSe2 (P6_3/mmc)", "note": "HSE06's value rests on elemental W, and a hybrid is poorly suited to a metal with partly filled d bands.", "r²SCAN+rVV10": 1.99, "HSE06": 2.29, "rev-vdW-DF2": 2.06}, {"member": "WS2 (P6_3/mmc)", "note": "The charge in mid-gap is −1 in r²SCAN+rVV10, −2 in HSE06, −2 in rev-vdW-DF2. HSE06's value rests on elemental W, and a hybrid is poorly suited to a metal with partly filled d bands.", "r²SCAN+rVV10": 2.65, "HSE06": 2.87, "rev-vdW-DF2": 2.66}, {"member": "WO3 (P2_1/c)", "note": "The shift of VASP's values is 0.42 eV upwards.", "r²SCAN": 5.77, "rev-vdW-DF2": 5.54}], "agreement": {"margin": 0.1, "all methods": {"on_each_member's_sign": {"agree": 3, "disagree": 0}, "on_each_pair's_order": {"agree": 1, "disagree": 0}}, "r²SCAN+rVV10 against rev-vdW-DF2": {"on_each_member's_sign": {"agree": 2, "disagree": 0}, "on_each_pair's_order": {"agree": 1, "disagree": 0}, "mean_difference": -0.04, "mean_absolute_difference_as_percent_of_the_mean_size": 1.7, "mean_absolute_difference_in_changes_between_members_as_percent_of_their_mean_size": 10.0}, "HSE06 against rev-vdW-DF2": {"on_each_member's_sign": {"agree": 2, "disagree": 0}, "on_each_pair's_order": {"agree": 1, "disagree": 0}, "mean_difference": 0.22, "mean_absolute_difference_as_percent_of_the_mean_size": 9.3, "mean_absolute_difference_in_changes_between_members_as_percent_of_their_mean_size": 3.3}}}]}